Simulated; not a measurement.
{"formula": "Cu2ZnSnSe2S2", "space_group": "Fmm2", "property": "refractive index and optical absorption", "method": {"name": "r²SCAN by independent particles, moved to HSE06's gap, without excitons, local fields, phonons or spin–orbit coupling", "program": "dft"}, "notes": ["Optical spectrum by independent particles, in the DFT code with r²SCAN, without excitons, local fields, phonons or spin–orbit coupling. Every transition is moved up by 0.69 eV, which makes the least direct gap 0.83 eV, as in HSE06. That is also its band gap.", "The remaining notes are on the crystal's structure and ground state.", "The ground state's two gaps alone don't show whether spin–orbit coupling has inverted the bands.", "r²SCAN puts Cu's and Ag's filled d levels too high, so such a compound's gap is typically 0.6 to 1.1 eV too narrow, and can close."], "caution": "Some of these results are doubtful; see the notes after them.", "structure": {"cell": {"a": 7.793, "b": 7.878, "c": 11.154}, "sites": [["Cu", "8b", 0.25, 0.25, 0], ["Zn", "4a", 0, 0, 0.2286], ["Sn", "4a", 0, 0, 0.735], ["Se", "8c", 0, 0.2388, 0.3707], ["S", "8d", 0.2447, 0, 0.1038]], "relaxed_in": "r²SCAN", "starting_structure": "a calculated one from the Materials Project"}, "values": {"refractive_index_at_589_nm": null, "onset_of_direct_absorption_at_1_per_μm_eV": null}, "ground_state": {"method": "r²SCAN", "program": "dft", "energy_above_hull_meV_per_atom": 21, "magnetic_order": "none"}, "notes_on_the_results": {"notes": ["The unshifted direct gap is under 0.15 eV. The dipoles grow as one over that gap, and a shift doesn't shrink them, so the absorption near the edge can be far too high. So none of the figures in these notes is given as a value.", "The transition across r²SCAN's least direct gap, at Γ, is weak: its Kane energy 2|p|²/m is 1.00 eV, as a mean over polarisations (3.0 along a, 0.00 along b and 0.00 along c). The first one at that point whose mean Kane energy is 1 eV or more lies 0.06 eV higher.", "Averaged over polarisations, absorption reaches 1 per μm (10⁴ cm⁻¹) at 0.86 eV, which is 0.03 eV above the band gap of 0.83 eV, and 10 per μm at 1.80 eV. At 589 nm (2.10 eV) it is 19 per μm.", "Some polarisation reaches 1 per μm at 0.83 eV, and at 1.01 eV all of them do, a spread of 0.18 eV. By axis, it is first reached at 0.83 eV along a, 0.90 eV along b and 1.01 eV along c.", "Up to 8 eV, the mean ε₂ has peaks of 5.4 at 2.2 eV, 4.4 at 3.2 eV, 9.3 at 5.0 eV and 8.5 at 7.3 eV.", "With the ions held, the mean permittivity is 9.05 in the static limit, for a long-wave index of 3.01 and a birefringence of 0.153. At 589 nm the mean refractive index is 3.12 (2.58 along a, 3.25 along b and 3.46 along c), with a birefringence of 0.875. That photon's energy lies above the direct gap, so the index there is the real part of a complex one, and can change fast with the wavelength. The mean index doesn't rise from 656 nm to 486, where it is 3.22 and 2.62, so it has no Abbe number.", "Sunlight (AM1.5G) offers 52.7 mA/cm² above the band gap of 0.83 eV, of which a film 500 nm thick on a mirror, with no reflection at its front, absorbs 51.8. With only the radiative loss of a perfect absorber with that gap, the film's efficiency would be 26.2%.", "The shift exceeds the gap that it corrects, so the strength of the absorption near the edge is uncertain."], "on_the_method": {"known_error": "Our tests don't cover a spectrum that fails its checks."}}, "run_times": {"this_property": ["HSE06 single point with band energies, 2 runs (8 atoms, 5×5×5 k-mesh, bands at 4 k-points): 85 s to 4.3 min each on 16 vCPUs (AMD EPYC).", "HSE06 single point (8 atoms, 5×5×5 k-mesh): 45 s on 16 vCPUs (AMD EPYC).", "r²SCAN single point with independent-particle optics, 2 runs (8 atoms, 200 k-points): 24 s (1 k-point for the optics, 11 empty bands) and 6.4 min (33 empty bands) on 4 vCPUs (AMD EPYC).", "Together these used 2.2 vCPU-hours."]}}